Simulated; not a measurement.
{"formula": "Li2SbBr6", "space_group": "Pnnm", "property": "relaxed structure and formation energy", "method": {"name": "r²SCAN+rVV10", "program": "dft"}, "notes": ["A learned potential took the relaxation's first steps, and DFT finished it. No distortion of lower symmetry was looked for, except any that an order of spins or orbitals brings, so the crystal may be unstable against one.", "The values with spin–orbit coupling rest on a further run, with no atom moved and the spins started along c. All the others leave it out.", "The hull is built from a list of measured and predicted phases of these elements, in the same method. Most of those were relaxed by a learned potential and then loosely by DFT, which in a few left the potential's cell as it was.", "A label such as Br1 counts that element's sites, in the structure's order.", "The formation energy is relative to bcc Li, rhombohedral Sb and solid Br₂.", "Without a U, r²SCAN+rVV10 can turn an insulating oxide or halide with moments into a metal.", "r²SCAN+rVV10 can give a metal moments that are too large, or that the real one lacks, and can choose the wrong order."], "caution": "Some of these results are doubtful; see the notes after them.", "values": {"formation_energy_eV_per_atom": -1.049, "energy_above_hull_meV_per_atom": 17, "cohesive_energy_eV_per_atom": 2.71, "band_gap_eV": 0.0, "states_at_fermi_level_per_eV_per_atom": 0.19, "unenhanced_sommerfeld_coefficient_mJ_per_K2_per_mol_of_atoms": 0.46, "density_g_per_cm3": 4.21, "volume_Å3_per_atom": 26.97, "magnetic_order": "antiferromagnetic", "kind_of_order_is_decided_in_this_method": false, "net_moment_μB_per_formula_unit": 0.0, "formation_energy_with_spin_orbit_eV_per_atom": -1.045, "band_gap_with_spin_orbit_eV": 0.0, "states_at_fermi_level_with_spin_orbit_per_eV_per_atom": 0.21, "dimensions_of_bonding": 3, "is_polar": false, "nearest_neighbours_Å": {"Li–Br": 2.66, "Sb–Br": 2.69}, "neighbours": {"Li": "6 Br (2 at 2.66, 2 at 2.74 and 2 at 2.76 Å) [LiBr₆ octahedron]", "Sb": "6 Br (2 at 2.69 and 4 at 2.70 Å) [SbBr₆ octahedron]", "Br1": "1 Sb at 2.69 Å and 2 Li at 2.74 Å", "Br2": "2 Li at 2.66 and 2.76 Å and 1 Sb at 2.70 Å"}, "shortest_distances_of_other_pairs_Å": {"Li–Li": 3.89, "Li–Sb": 3.89}, "lowest_mixture_of_other_formulas": [{"formula": "LiBr", "space_group": "Fm-3m", "share_of_atoms": 0.444, "formation_energy_eV_per_atom": -1.736, "structure_is_from": "the Materials Project"}, {"formula": "SbBr3", "space_group": "Pnma", "share_of_atoms": 0.444, "formation_energy_eV_per_atom": -0.663, "structure_is_from": "the Materials Project"}, {"formula": "Br2", "share_of_atoms": 0.111}], "energy_above_that_mixture_meV_per_atom": 17}, "structure": {"cell": {"a": 6.267, "b": 6.746, "c": 11.482}, "sites": [["Li", "4e", 0, 0, 0.1695], ["Sb", "2c", 0, 0.5, 0], ["Br", "4g", 0.244, 0.1727, 0], ["Br", "8h", 0.242, 0.6765, 0.1651]], "relaxed_in": "r²SCAN+rVV10", "before_relaxation": {"source": "a calculated one from the Alexandria database", "space_group": "Pnnm", "cell": {"a": 6.585, "b": 6.872, "c": 11.68}, "sites": [["Li", "4e", 0, 0, 0.1669], ["Sb", "2c", 0, 0.5, 0], ["Br", "4g", 0.2337, 0.1745, 0], ["Br", "8h", 0.2316, 0.6763, 0.1644]]}}, "notes_on_the_results": {"notes": ["The states at the Fermi level are averaged over about 0.1 eV. Its bands overlap so little that this average may be what gives it most of them, so they and the Sommerfeld coefficient are only rough.", "Through its 6 Br, Li shares edges with 1 Li and 2 Sb, and corners with 4 Li (Li–Br–Li 132°) and 2 Sb. Through its 6 Br, Sb shares edges with 4 Li, and corners with 4 Li.", "Another structure of this formula, one built by analogy with a form of Rb₂SbBr₆, in space group Fm-3m, lies 235 meV per atom above the crystal.", "The magnetic order is undecided, since the lowest states are too close to rank with confidence.", "Any gap is under 0.05 eV, as the valence and conduction bands touch or nearly do.", "With spin–orbit coupling any gap is at most 0.05 eV.", "By the formula's charges, its Sb has a partly filled s shell, so in the real crystal those ions may split into two valences, and have no moments. In our tests the lowest forms of BaBiO₃, SrBiO₃ and BiO₂ had two Bi sites and no moments."], "on_the_method": {"known_error": "On compounds with a large volume per atom in our tests, it missed measured formation enthalpies by 0.06 eV per atom and volumes by 1.7% on average. Its competing phases and elements may have used any of our builds. Put on one zero, their energies agreed within 0.13 meV per atom in nine of ten, but about one magnetic run in fifty ended in another state."}}, "run_times": {"relaxation_and_ground_state": ["The learned potential PET-MAD, first guess at the structure, which DFT may not use (18 atoms): 10 s on 4 vCPUs (AMD EPYC).", "r²SCAN+rVV10 single point, 2 runs (18 atoms): 15 s (48 k-points, light settings) and 27 s (18 k-points, spin-polarised) on 4 vCPUs (Intel Xeon).", "r²SCAN+rVV10 single point, 12 runs (spin-polarised): from 8 s (18 atoms, 48 k-points, light settings) to 90 s (36 atoms, 128 k-points) on 16 vCPUs, summing to 5.0 min.", "r²SCAN+rVV10 relaxation (18 atoms, 72 k-points, spin-polarised, 6 steps): 1.8 min on 16 vCPUs (Intel Xeon).", "r²SCAN+rVV10 single point with band energies, 2 runs (36 atoms, 128 k-points, spin-polarised): 1.8 min (bands at 14 k-points) and 2.5 min (bands at 71 k-points) on 16 vCPUs (Intel Xeon).", "r²SCAN+rVV10 single point with density of states (36 atoms, 30 k-points, 240-point k-mesh for the density of states, spin-polarised): 90 s on 16 vCPUs (AMD EPYC).", "r²SCAN+rVV10+SOC single point with density of states (36 atoms, 30 k-points, 240-point k-mesh for the density of states): 28 min on 16 vCPUs (Intel Xeon).", "r²SCAN+rVV10+SOC single point with band energies (36 atoms, 30 k-points, bands at 14 k-points): 53 s on 16 vCPUs (AMD EPYC).", "Together these used 11 vCPU-hours."]}}